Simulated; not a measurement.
{"formula": "CaLaPd2Pt6B2", "space_group": "P6/mmm", "property": "electric field gradients and quadrupole couplings", "method": {"name": "r²SCAN", "program": "our DFT code", "known_error": "These runs use's own PAW data, which differ from the ground state's."}, "notes": ["The gradients are for atoms at rest. Vzz is the tensor's principal value of largest size. A coupling is the size of eQVzz/h, for the isotope's tabulated quadrupole moment Q (Stone, IAEA, INDC(NDS)-0833, 2021).", "Spin–orbit coupling is left out, which can move the gradients at and beside Pt. In our tests it moved some heavy elements' by next to nothing, and Bi's in Bi₂Se₃ by over half.", "We haven't compared a gradient at Pt with measurement, so the known error doesn't cover it."], "caution": "Some of these results are doubtful; see the notes after them.", "values": {"sites": {"Ca": {"Vzz_1e21_V_per_m2": 2.15, "asymmetry": 0.0, "isotope": "43Ca", "quadrupole_coupling_size_MHz": 2.12, "highest_NQR_line_MHz": 0.455}, "La": {"Vzz_1e21_V_per_m2": 11.5, "asymmetry": 0.0, "isotope": "139La", "quadrupole_coupling_size_MHz": 57.1, "highest_NQR_line_MHz": 12.2}, "Pd": {"Vzz_1e21_V_per_m2": -8.56, "asymmetry": 0.0, "isotope": "105Pd", "quadrupole_coupling_size_MHz": 137, "highest_NQR_line_MHz": 41.0}, "Pt": {"Vzz_1e21_V_per_m2": -24.5, "asymmetry": 0.54, "Vzz_axis": "at right angles to c"}, "B": {"Vzz_1e21_V_per_m2": -0.4, "asymmetry": 0.0, "isotope": "11B", "quadrupole_coupling_size_MHz": 0.389, "highest_NQR_line_MHz": 0.194}}}, "structure": {"cell": {"a": 5.461, "c": 7.591}, "sites": [["Ca", "1a", 0, 0, 0], ["La", "1b", 0, 0, 0.5], ["Pd", "2d", "1/3", "2/3", 0.5], ["Pt", "6i", 0.5, 0, 0.1977], ["B", "2c", "1/3", "2/3", 0]], "relaxed_in": "r²SCAN", "starting_structure": "a calculated one from the Open Quantum Materials Database"}, "ground_state": {"method": "r²SCAN", "program": "our DFT code", "energy_above_hull_meV_per_atom": 0, "magnetic_order": "none"}, "notes_on_the_results": {"notes": ["By Löwdin's projections in our DFT code, Pt's d orbitals hold 8.92 electrons, and dxy + dx²−y² − (dxz + dyz)/2 − dz² is +0.16, with z along the axis of Vzz. These counts move charge from anions to cations, so they compare only between sites with like neighbours, and to about 0.03 electron. A positive imbalance makes Vzz more positive, but uneven p orbitals, which aren't counted, often outweigh it.", "The gradient at Pd and Pt is what is left of large parts that cancel. In our repeats of gradients over 0.3 × 10²¹ V/m² that passed our other checks, our DFT code's and VASP's sizes differed by over a quarter at 3 of 36 sites of Pd.", "At Ca, La, Pd and B, a coarser mesh of k-points may change the gradient by up to a quarter, or by 0.04 × 10²¹ V/m² where it is small."]}, "run_times": {"this_property": ["Our DFT code, r²SCAN single point with electric field gradients (12 atoms, 1,296 k-points): 85 s on 4 vCPUs (Intel Xeon).", "Our DFT code, r²SCAN single point with electric field gradients on a coarser k-mesh as a check (12 atoms, 567 k-points): 28 s on 4 vCPUs (Intel Xeon).", "Our DFT code, r²SCAN single point (12 atoms, 567 k-points): 17 s on 4 vCPUs (AMD EPYC).", "Together these used 8.7 vCPU-minutes."]}}